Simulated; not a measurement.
{"formula": "Sm2Co3Ga9", "space_group": "Cmcm", "property": "Bader charges", "method": {"name": "r²SCAN, with Bader's analysis of the density", "program": "our DFT code", "known_error": "In our tests on ten compounds of lanthanides with 4f in the core, our DFT code's charge on the lanthanide was 0.03 to 0.08 e higher than VASP's, and no other element's differed by more."}, "notes": ["Sites are numbered by element in the order of the structure's list, and are given only where an element's atoms differ by 0.05 e or more.", "A Bader charge is not an oxidation state: in a salt it's usually smaller, and in an alloy it also counts how the atoms share the space.", "Our own script averages the atoms' charges, and gives any maximum of the density on a bond between two like atoms of a non-metal or metalloid to those atoms.", "Electrons between the atoms, as in an electride, count as an atom's unless the density has a maximum there.", "The remaining notes are on the crystal's structure and ground state.", "Sm is calculated as trivalent, with its 4f electrons held in the core, so their moment and levels are left out. Its PAW file is pslibrary's, regenerated with an added f projector that was set by agreement with VASP.", "r²SCAN puts the magnetic metals Cr, Fe and Co too low in energy beside many of their compounds, so one that has been made can seem unstable, most of all where that element is among its competing phases."], "structure": {"cell": {"a": 12.665, "b": 7.347, "c": 9.468}, "sites": [["Sm", "8g", 0.1648, 0.1673, 0.25], ["Co", "4a", 0, 0, 0], ["Co", "8e", 0.3294, 0, 0], ["Ga", "4c", 0, 0.8752, 0.25], ["Ga", "8f", 0, 0.3364, 0.056], ["Ga", "8g", 0.105, 0.5594, 0.25], ["Ga", "16h", 0.1653, 0.1686, 0.5689]], "relaxed_in": "r²SCAN", "starting_structure": "a calculated one from the Materials Project"}, "values": {"mean_charges_e": {"Sm": 1.4, "Co": -0.53, "Ga": -0.13}, "charges_of_unlike_sites_e": {"Ga1": -0.19, "Ga2": -0.04, "Ga3": -0.16, "Ga4": -0.15}, "mean_basin_volumes_Å3": {"Sm": 17.6, "Co": 14.3, "Ga": 15.8}}, "ground_state": {"method": "r²SCAN", "program": "our DFT code", "energy_above_hull_meV_per_atom": 8, "magnetic_order_without_4f_moments": "none"}, "run_times": {"this_property": ["Our DFT code, r²SCAN single point with Bader charges (28 atoms, 192 k-points): 42 s on 16 vCPUs (AMD EPYC)."]}}